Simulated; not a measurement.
{"formula": "Pt2SnS6", "space_group": "C2/m", "property": "band gap", "method": {"name": "HSE06, without phonons or spin–orbit coupling, but for the values that name the coupling", "program": "dft", "known_error": "In our tests on nine compounds of Pd, Pt or Ir without moments, none an oxide, fluoride or chloride, HSE06 missed the measured gap by 0.3 eV on average, either way."}, "notes": ["HSE06's band edges were sought on its k-mesh, at points where the ground state's bands lie at or near their edges, and where its own levels pointed to a narrower gap. So a place that symmetry doesn't fix is usually taken from those bands, and is only rough.", "The change that spin–orbit coupling makes to the gap is from HSE06 made self-consistent with it.", "Coordinates of k are in the reciprocal axes of the conventional cell."], "values": {"band_gap_eV": 1.93, "gap_type": "indirect", "valence_top_at": "near k = (0.02, 0.08, 0.07)", "conduction_bottom_at": "near k = (0, 0.29, 0)", "least_direct_gap_eV": 2.26, "least_direct_gap_at": "near k = (0, 0.19, 0)", "band_gap_with_spin_orbit_eV": 1.96, "least_direct_gap_with_spin_orbit_eV": 2.27}, "structure": {"cell": {"a": 11.417, "b": 3.579, "c": 9.937, "beta": 113.78}, "sites": [["Pt", "4i", 0.3312, 0, 0.6641], ["Sn", "2a", 0, 0, 0], ["S", "4i", 0.0165, 0, 0.2647], ["S", "4i", 0.3206, 0, 0.42], ["S", "4i", 0.3257, 0, 0.9016]], "relaxed_in": "r²SCAN+rVV10", "starting_structure": "a calculated one from the Alexandria database"}, "ground_state": {"method": "r²SCAN+rVV10", "program": "dft", "energy_above_hull_meV_per_atom": 0, "band_gap_eV": 1.4, "band_gap_with_spin_orbit_eV": 1.42, "magnetic_order": "none"}, "run_times": {"this_property": ["HSE06 single point with band energies, 2 runs (9 atoms): 13 s (25 k-points, bands at 3 k-points) and 37 s (120 k-points, bands at 10 k-points) on 16 vCPUs (AMD EPYC).", "HSE06+SOC single point with band energies (9 atoms, 25 k-points, bands at 3 k-points): 78 s on 16 vCPUs (AMD EPYC).", "Together these used 34 vCPU-minutes."]}}